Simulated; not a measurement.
{"formula": "Sr2Cu2Al", "space_group": "C2/c", "property": "plasma frequency and Fermi velocity", "method": {"name": "r²SCAN", "program": "The DFT code and BoltzTraP2 26.3.1", "known_error": "In our tests on 28 metals, its plasma frequencies missed the measured ones by 13% in the median and were mostly too high, most of all in the magnets Fe and FeSn, at 1.7 and 2.6 times the measured."}, "notes": ["BoltzTraP2 interpolated the bands from 1783 irreducible k-points. The sums over the Fermi surface are at 300 K, without spin–orbit coupling. The plasma frequency is Drude's, unscreened. All electrons are taken to have one mean free path λ, which isn't calculated. Correlations that make electrons heavier are left out."], "caution": "The crystal's structure or ground state is in some doubt; see the notes after the results.", "values": {"plasma_frequency_eV": 2.96, "rms_fermi_velocity_1e5_m_per_s": 3.77, "resistivity_times_mean_free_path_1e-16_ohm_m2": 23.4, "lowest_plasma_frequency_eV": 2.31, "highest_plasma_frequency_eV": 3.9, "resistivity_times_mean_free_path_along_best_axis_1e-16_ohm_m2": 14.2, "resistivity_times_mean_free_path_along_worst_axis_1e-16_ohm_m2": 37.0}, "structure": {"cell": {"a": 10.353, "b": 6.039, "c": 8.15, "beta": 102.09}, "sites": [["Sr", "8f", 0.1561, 0.1146, 0.1562], ["Cu", "8f", 0.1058, 0.393, 0.5015], ["Al", "4e", 0, 0.623, 0.25]], "relaxed_in": "r²SCAN", "starting_structure": "a calculated one from the Alexandria database"}, "ground_state": {"method": "r²SCAN", "program": "dft", "energy_above_hull_meV_per_atom": 70, "magnetic_order": "none"}, "notes_on_the_results": {"notes": ["The plasma frequency is 3.90 eV at 21° from c, 2.42 at 9° from [101] and 2.31 along b, with a root mean square of 2.96. On their own k-mesh, these sums have 0.59 states per eV and atom at the Fermi level.", "The resistivity times λ is 14.2 × 10⁻¹⁶ Ω m² at 20° from c, 33.1 at 20° from the normal to the bc plane and 37.0 along b, with a harmonic mean of 23.4.", "The remaining notes are on the crystal's structure and ground state.", "Another structure of this formula, one from Alexandria in space group R-3m, lies 49 meV per atom below the crystal."]}, "run_times": {"this_property": ["r²SCAN single point with band energies, 8 runs (10 atoms, 192 k-points): from 11 s (bands at 88 k-points) to 27 s (bands at 320 k-points) on 16 vCPUs, summing to 2.6 min.", "BoltzTraP2, band interpolation and Boltzmann transport, 4 runs (10 atoms, 5 bands): from 2 s (88 irreducible k-points) to 12 s (1,783 irreducible k-points) on 4 vCPUs (AMD EPYC), summing to 20 s.", "Together these used 43 vCPU-minutes."]}}